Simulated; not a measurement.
{"molecule": "PtCl2", "what": "The cross section and rate for the ionisation of platinum dichloride by electrons, with its polarisability, in the gas", "formula": "Cl2Pt", "about": "Each species is calculated as one molecule in vacuum, in its lowest form found. Molecules are chosen to fill series, and some have never been made.", "series": ["The ions of MCl2, in the gas", "The ions of PtX2, in the gas", "The ions of PtClₙ, in the gas", "The ions of PtCl2(CO)ₙ, in the gas"], "method": {"structure": "The lowest form found of the neutral, a triplet, from starts that the learned potential OrbMol-v2 proposed. It was relaxed in ωB97X-D3(BJ), in PySCF.", "cross_section": "The binary-encounter-Bethe (BEB) model of Kim and Rudd (Phys. Rev. A 50, 3954), a formula with no fitted constant, on the binding and kinetic energies of Hartree–Fock orbitals from PySCF 2.15.1. Those are in def2-TZVP. The level with the largest share (95%) of the orbital that ωB97X-D3(BJ)'s ion lacks is moved to ωB97M-V's vertical ionisation energy, as is any that lies above that, and the others keep Hartree–Fock's energies, which are often too deep. The rates depend strongly on those levels, so they're rougher than the peak. It's the total over all the ions that a collision gives, but leaves out excitation followed by autoionisation. Orbitals of like energies are listed together. Atoms beyond Ne have that basis uncontracted, and SBKJC core potentials, after Huo and Kim (Chem. Phys. Lett. 319, 576). Ionisation from those cores is left out.", "on_G₀W₀'s_levels": "The same sum, on ωB97X-D3(BJ)'s orbitals in that basis, with their binding energies from PySCF's G₀W₀ (density-fitted, by analytic continuation), and with no level moved. Each estimates a band of the photoelectron spectrum, without spin–orbit coupling, though beyond about 20 eV a real band often breaks up into satellites. Levels that DFT puts deeper than 40 eV only keep DFT's energies, and are marked so. A level's make-up is Löwdin's, in the free atoms' orbitals. Each spin has levels of its own, which only roughly stand for the ion's multiplets.", "dipole_and_polarisability": "ωB97M-V without its VV10 term, in PySCF, with all electrons in x2c-TZVPPall and diffuse functions. The polarisability is the electronic part alone, from the dipole in small static fields."}, "checks_against_measurements": ["On 1 measured peak cross section of a transition metal's compound, BEB on Hartree–Fock's levels is off by 0.30 Å² (2.0%), but that is too few to judge. BEB on G₀W₀'s levels is off by 9.7%.", "The rates, and the cross sections away from the peak, aren't checked.", "On 23 measured first photoelectron bands of transition metals' compounds (mostly closed shells), G₀W₀ is off by a mean of 0.25 eV (2.6%) and at most 0.7 eV, which passes the limit of 5% that was set beforehand. Their deeper levels aren't checked.", "On 16 measured polarisabilities (of hydrides, halides, three metallocenes and OsO4), ωB97M-V is off by a mean of 0.31 Å³ (3.6%), which passes the limit of 6% that was set beforehand, as do its trends. It had no case like this one, so this counts as unchecked."], "vertical_ionisation_energy_eV": {"ωB97M-V": 10.59, "PBE0-D3(BJ)": 10.42, "r²SCAN-D4": 10.46, "B2GP-PLYP-D3(BJ)": 10.43, "CCSD(T)": 10.64}, "Hartree–Fock_orbitals_[binding_eV,kinetic_eV,electrons]": [[12.0, 39.0, 1, "moved to the ionisation energy"], [12.3, 36.9, 3], [12.7, 22.1, 2], [13.7, 23.0, 2], [13.7, 26.9, 3], [13.9, 26.9, 1], [13.9, 62.5, 2], [15.4, 66.7, 2], [17.7, 39.0, 1], [18.2, 56.9, 2], [18.6, 42.2, 1], [29.3, 16.1, 1], [30.0, 16.0, 2], [30.7, 16.2, 1], [72.1, 64.5, 3], [75.5, 64.0, 2], [77.3, 64.1, 1], [122.8, 49.4, 1], [125.8, 48.9, 1]], "BEB_cross_section_Å²": {"12 eV": 0.0726, "15 eV": 1.05, "20 eV": 3.58, "30 eV": 7.08, "50 eV": 10.0, "70 eV": 10.6, "100 eV": 10.4, "200 eV": 8.38, "500 eV": 4.98, "1000 eV": 3.04}, "its_peak": {"eV": 76, "Å²": 10.7}, "BEB_rate_coefficient_for_Maxwellian_electrons_m³_per_s": {"kT = 2 eV": {"value": 1.4e-16, "with_the_methods'_highest_and_lowest_ionisation_energies": [1.4e-16, 1.4e-16]}, "kT = 3 eV": {"value": 1.5e-15, "with_the_methods'_highest_and_lowest_ionisation_energies": [1.5e-15, 1.5e-15]}, "kT = 5 eV": {"value": 1.2e-14, "with_the_methods'_highest_and_lowest_ionisation_energies": [1.2e-14, 1.2e-14]}, "kT = 10 eV": {"value": 6.9e-14, "with_the_methods'_highest_and_lowest_ionisation_energies": [6.9e-14, 6.9e-14]}}, "on_G₀W₀'s_levels": {"G₀W₀_levels_[binding_eV,kinetic_eV,electrons,make-up]": [[10.6, 40.6, 1, "45% Pt 5d, 35% Pt 6s"], [10.9, 44.9, 2, "67% Cl 3p, 33% Pt 5d"], [11.0, 41.0, 1, "44% Pt 5d, 34% Pt 6s"], [11.0, 63.5, 2, "100% Pt 5d"], [11.9, 64.5, 2, "100% Pt 5d"], [12.0, 22.6, 2, "98% Cl 3p"], [12.9, 23.4, 2, "99% Cl 3p"], [13.2, 27.1, 2, "98% Cl 3p"], [13.2, 30.2, 2, "67% Cl 3p, 32% Pt 5d"], [14.7, 45.8, 2, "67% Pt 5d, 33% Cl 3p"], [15.8, 35.3, 1, "57% Cl 3p, 32% Pt 5d"], [16.3, 36.8, 1, "54% Cl 3p, 35% Pt 5d"], [25.2, 16.2, 2, "99% Cl 3s"], [25.9, 16.2, 2, "82% Cl 3s"], [65.1, 64.7, 5, "100% Pt 5p", "DFT's"], [67.2, 64.3, 1, "99% Pt 5p", "DFT's"], [111.4, 50.3, 2, "99% Pt 5s", "DFT's"]], "BEB_cross_section_Å²": {"12 eV": 0.282, "15 eV": 1.97, "20 eV": 5.1, "30 eV": 9.1, "50 eV": 12.2, "70 eV": 12.8, "100 eV": 12.4, "200 eV": 9.82, "500 eV": 5.77, "1000 eV": 3.5}, "its_peak": {"eV": 72, "Å²": 12.8}, "BEB_rate_coefficient_for_Maxwellian_electrons_m³_per_s": {"kT = 2 eV": 2.7e-16, "kT = 3 eV": 2.5e-15, "kT = 5 eV": 1.7e-14, "kT = 10 eV": 9.1e-14}, "agreement": "Its first level, at 10.60 eV, is 1% above ωB97M-V's vertical ionisation energy without its spin–orbit shift. Its peak is 20% above that on Hartree–Fock's levels, and its rate at kT = 3 eV is 65% above theirs."}, "in_ωB97M-V": {"dipole_moment_D": 0.0, "mean_polarisability_Å³": 10.4}, "atoms_in_ωB97X-D3(BJ)_Å": "Pt 0.000 0.000 0.000; Cl -1.806 0.467 1.087; Cl 1.805 -0.471 -1.087", "run_times": ["ωB97X-D3(BJ) relaxations of a neutral species, with its vibrations, and its single points in four functionals and with spin–orbit coupling, and its ions at that structure, its Hartree–Fock orbitals and its dipole in small fields, in PySCF (3 atoms): 477 s on 4 vCPUs (AMD EPYC).", "ωB97X-D3(BJ) single points of a neutral and its cation, with the neutral's Hartree–Fock orbitals and G0W0 levels, in PySCF (3 atoms): 64 s on 4 vCPUs (Intel Xeon)."]}